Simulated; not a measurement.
{"formula": "Ca2ZnSi2O7", "space_group": "P-42_1m", "property": "second-order optical susceptibility", "method": {"name": "r²SCAN perturbation theory to third order, for the electrons at low frequency with the ions held", "program": "The DFT code, with our own scripts for the figures over directions", "known_error": "In our tests on 17 crystals with gaps over 1.5 eV in r²SCAN, a main entry was typically 15% from the one measured with infrared light and at worst 3 times it, in NaNO₂, and small entries were far rougher."}, "notes": ["The response has local fields but no excitons, and keeps r²SCAN's own gap, which is about 4.7 eV on its k-mesh, though a mesh can miss the band edges.", "d is half of χ⁽²⁾, in Voigt's notation with x, y and z along a, b and c. Symmetry, and Kleinman's at low frequency, gives the entries that aren't listed, and all change sign in the inverted crystal.", "A powder's d is Kurtz and Perry's root mean square over orientations, which ignores phase matching. The largest d is a size, without its sign.", "Miller's ratio is the powder's d over the cube of the mean linear susceptibility.", "r²SCAN can make the gap of an oxide of Zn far too narrow and the electrons' response too large, as in our tests it made ZnO's d₃₃ three times what Zu et al. (arXiv:2304.14532) measured.", "The remaining notes are on the crystal's structure and ground state.", "The gap in r²SCAN is typically 20 to 30% too narrow, by our tests."], "values": {"powder_d_pm_per_V": 0.05, "largest_d_with_pump_and_harmonic_polarised_alike_pm_per_V": 0.07, "light_polarised_for_that_d": "at θ = 55° from z and φ = 45° from x", "d_pm_per_V": {"d14": -0.06}, "refractive_indices_for_light_polarised": {"across c": 1.7, "along c": 1.691}, "miller_ratio_pm_per_V": 0.008}, "measured": ["Measured: refractive index 1.669 (at 589 nm, in the basal plane).", "Measured: refractive index 1.657 (at 589 nm, along c).", "Measured: refractive index 1.67 (hardystonite, at 589 nm, in the basal plane).", "Measured: refractive index 1.6624 (hardystonite, at 589 nm, along c)."], "structure": {"cell": {"a": 7.81, "c": 4.992}, "sites": [["Ca", "4e", 0.1681, 0.6681, 0.4967], ["Zn", "2a", 0, 0, 0], ["Si", "4e", 0.359, 0.859, 0.066], ["O", "2c", 0, 0.5, 0.8167], ["O", "4e", 0.3584, 0.8584, 0.746], ["O", "8f", 0.0823, 0.1852, 0.7796]], "relaxed_in": "r²SCAN", "starting_structure": "a measured one from the Crystallography Open Database"}, "ground_state": {"method": "r²SCAN", "program": "dft", "energy_above_hull_meV_per_atom": 8, "magnetic_order": "none"}, "run_times": {"this_property": ["r²SCAN DFPT Raman tensors and χ⁽²⁾ with their ground state (24 atoms, 16 k-points, 45-point k-mesh for the density and further k-points of its own for the field's response): 67 s on 16 vCPUs (AMD EPYC)."]}}